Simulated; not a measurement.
{"formula": "NbCoNi2", "space_group": "Amm2", "property": "magnetic ordering temperature, exchange couplings and magnons", "method": {"name": "r²SCAN linear response, with a classical Monte Carlo", "program": "The DFT code and UppASD 6.0.2"}, "notes": ["The spins are turned slightly, with all the electrons free to relax, and the energy is mapped on E = −Σ J e·e over pairs of unit vectors, so a positive J favours parallel spins.", "The model leaves out anisotropy, which can hold a collinear order against a small gain.", "The Curie–Weiss temperature is much rougher than an ordering temperature, and can have the wrong sign where couplings compete.", "A coupling's neighbours are the number of such pairs that an atom of its first site has, on average.", "An element's sites are numbered as they come in the structure.", "The remaining notes are on the crystal's structure and ground state.", "r²SCAN puts the magnetic metals Cr, Fe and Co too low in energy beside many of their compounds, so one that has been made can seem unstable, most of all where that element is among its competing phases.", "r²SCAN can give a metal moments that are too large, or that the real one lacks, and can choose the wrong order."], "caution": "Some of these results are doubtful; see the notes after them.", "structure": {"cell": {"a": 4.168, "b": 5.183, "c": 8.86}, "sites": [["Nb", "2a", 0, 0, 0], ["Nb", "2b", 0.5, 0, 0.3275], ["Co", "4d", 0, 0.2381, 0.7441], ["Ni", "2a", 0, 0, 0.5024], ["Ni", "2b", 0.5, 0, 0.8235], ["Ni", "4e", 0.5, 0.2392, 0.5835]], "relaxed_in": "r²SCAN", "starting_structure": "a guess, made by putting other elements into another crystal's structure, and relaxing or resizing it with learned potentials"}, "values": {"neel_temperature_K": null, "mean_field_temperature_K": null, "curie_weiss_temperature_K": -241, "model_keeps_the_order": false, "magnon_bandwidth_meV": null, "mean_spins_by_hirshfeld_partitioning_μB": {"Co": 0.95}, "chief_couplings": [{"pair": "Co–Co", "distance_Å": 2.47, "neighbours": 1, "spins": "opposed", "J_meV": -20.1}, {"pair": "Co–Co", "distance_Å": 2.72, "neighbours": 1, "spins": "opposed", "J_meV": -19.8}, {"pair": "Co–Co", "distance_Å": 4.17, "neighbours": 2, "spins": "parallel", "J_meV": 4.6}, {"pair": "Co–Co", "distance_Å": 4.43, "neighbours": 2, "spins": "opposed", "J_meV": -5.6}, {"pair": "Co–Co", "distance_Å": 4.84, "neighbours": 2, "spins": "opposed", "J_meV": 6.4}, {"pair": "Co–Co", "distance_Å": 5.18, "neighbours": 2, "spins": "parallel", "J_meV": -5.1}]}, "ground_state": {"method": "r²SCAN", "program": "dft", "energy_above_hull_meV_per_atom": 13, "magnetic_order": "antiferromagnetic"}, "notes_on_the_results": {"notes": ["The state that began with all its spins parallel has lost its moments, and lies 14 meV per spin above this order in r²SCAN, which is far less than parallel spins do in the model. So its spins don't follow the model, and none of these values can be relied on.", "In this calculation it is a metal. The moment on Ni3 (0.19 μB) counts as induced, and not as a spin. Induced moments are by Hirshfeld's partitioning. The spins of Co are given the atoms' own moments, by Hirshfeld's partitioning, since the DFT code's figure for the moment that turns with each is much smaller, or of the other sign. The magnons depend on that choice, and are rough.", "All of one atom's couplings add up to: Co +36.5 meV. In such a sum each counts as positive where it favours this order. The model fades them out between 12 and 24 Å, and each sum is of the faded ones, though the chief couplings are given whole. In the model, parallel spins lie 49 meV per spin above this order, with the structure held.", "Cooled in UppASD, the model ends in a spiral or canted state, 14 meV per spin below this order. That gain is 42.5% of the cooled state's energy. In that state the Co–Co pairs at 2.47 Å that are opposed in this order have a mean cosine of +0.77, and the Co–Co pairs at 4.84 Å that are opposed in this order have a mean cosine of +0.77.", "In a classical Monte Carlo (UppASD) the cooled state orders at 167 K, against 246 K in mean field. Since that state isn't the collinear order that was calculated, neither of its temperatures is given as a value. Couplings from small turns may not hold so far from the calculated order, so they suggest only that turning some spins would lower it. Moments this small change their size as they turn, which the model leaves out, so the temperatures may be wrong by a factor of two or more.", "The response is on a k-mesh of 1,000 points, with a smearing of 0.1 eV.", "A metal's distant couplings converge slowly. In our test on 142 metals of up to 16 atoms, by the force theorem, a k-mesh 1.5 times as fine, with the couplings faded out by 36 Å, changed the mean-field temperature by a median 1%. It changed those stiffnesses and magnon speeds that we would give as values by a median 3%, and one in ten by over 14%, and it reversed the order's stability against small turns in 9 of the metals."]}, "run_times": {"this_property": ["r²SCAN single point (8 atoms, 160 k-points, spin-polarised, light settings): 23 s on 4 vCPUs (AMD EPYC).", "r²SCAN single point with exchange couplings (8 atoms, 1,000 k-points, spin-polarised): 8.5 min on 16 vCPUs (Intel Xeon).", "UppASD, classical Heisenberg Monte Carlo temperature scan with the model's ground state (2 spins and 1,218 couplings per cell, supercells of some thousands of spins): 11 min on 2 vCPUs (AMD EPYC).", "Together these used 2.7 vCPU-hours."]}}